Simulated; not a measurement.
{"step": "cyclo[CH2CH2CH2CH2CHCH]* → cyclo[CH2CH2CH2CHCHCH]* + H*", "face": "tetragonal MoSi₂(110)", "about": "Part of a network of reactions for the thermal atomic layer deposition of MoSi2 on itself. The slab was cut from the crystal at rev-vdW-DF2's lattice (a = 3.215, c = 7.867 Å), and is 6.8 Å thick, with its lowest 50% of atoms held and Mo and Si outermost. In rev-vdW-DF2 its surface energy is 8% above that of the lowest face that was tried, (112), at chemical potentials midway between those of the film's equilibria with its two neighbouring solids. In rev-vdW-DF2's tests of this slab with Cl, CO and an adatom, a finer k-mesh than the energies' moved an energy of adsorption by up to 0.005 eV (0.2%), a wider cell (where the site was the same) by 0.007 eV (0.3%), and more held layers by 0.04 eV (2.1%), where the percentages are of those energies' mean size. The film is taken to be this form of the crystal, though it may grow in another, or be amorphous.", "method": "Plane-wave PAW DFT in our DFT code. rev-vdW-DF2 made the structures and vibrations, from starts that learned potentials proposed, and r²SCAN+rVV10, optB88-vdW and RPBE are single points on those structures. optB88-vdW is close kin to rev-vdW-DF2, so their agreement shows little, and RPBE has no dispersion, so it binds large fragments too weakly. A star marks what is adsorbed. Each fragment is alone in its cell on a clean face, where a film that grows is crowded and rough. Energies are electronic, with no zero-point energy unless they say so. The slab is Mo28Si56, with its lowest 42 atoms held, in a cell of 1.25 nm² by 25 Å, with a dipole correction. Its k-mesh is 2×2 shifted for structures and 3×3 for energies, which are extrapolated from a Gaussian smearing of 0.2 eV. Each energy had a search for lower electronic states. rev-vdW-DF2's also tested for a magnet, and the other methods have spin only where it found one. Wavenumbers are with the slab held still, so by the reduced mass the stretch of a bond to one of its atoms is too low, by up to about half where that atom is much the lighter. Reactants and products are each at their lowest found, and apart, from runs that aren't among those timed here. Free molecules and solids were relaxed in rev-vdW-DF2 too, in cells and meshes of their own, and each method has one cutoff for them and the slab. Atoms count as bonded within 1.22 times the sum of their covalent radii plus 0.1 Å, and hollows of different stacking aren't told apart.", "search": "The learned potential PET-MAD began 18 scans and 40 guesses with the bonds half made, and refined the lowest, which it also tried at 24 other places. Another learned potential climbed from 32 copies of the lowest tops. DFT tried 2 of the lowest paths, and a lower one may exist. Moves between sites and conformers are taken to be faster than the step. One calculator jumped between all these structures, which is the likely cause of any warning on its trajectory's energy.", "known_errors": ["Against 15 barriers of small molecules on Ru, Rh, Ir and NiAl, derived from measurements (three are those of functionals that match molecular beams, one of them RPBE), the mean absolute error was 0.41 eV (46% of the mean size) in rev-vdW-DF2, 0.50 (55%) in r²SCAN+rVV10, 0.35 (39%) in optB88-vdW and 0.16 (18%) in RPBE. On average rev-vdW-DF2 put the 7 from the gas 0.56 eV (77%) too low, the 5 splittings on the surface 0.29 eV (31%) too low and the 3 recombinations 0.28 eV (22%) too high. In rev-vdW-DF2, 29 differences between them of over 0.2 eV (0.87 on average) were 58% off, and 86% had the right sign. So rev-vdW-DF2 missed our pass mark (0.2 eV and 25%, with differences under 50% off and 85% right in sign). RPBE met it. Trends between faces are barely tested. No measured case had a halogen, a precursor or a large ligand, or was on Mo or a silicide.", "A random 162 steps were searched again on PET-MAD alone, about three times as hard and from another seed. In rev-vdW-DF2 its top was over 0.1 eV lower (about 14% of a typical barrier) in 24, and that much higher in 11. Only 10 of the lower ones were converged saddles that lead to the products, and those were at most 0.5 eV lower.", "As a test of the program alone, VASP made r²SCAN+rVV10 single points on the same structures for 1099 steps of smaller fragments without spin. Its barriers differed from our DFT code's by a mean 0.004 eV (0.6% of their mean size), and by at most 0.03."], "outcome": "The top is a saddle that was converged on DFT's forces, with a negative curvature along its mode. DFT relaxations from its two sides gave the structures before and after it. Those could stop at 0.05 eV/Å, so either may be a shelf and no true minimum.", "top_above_the_reactants_eV": {"rev-vdW-DF2": 0.73, "r²SCAN+rVV10": 0.86, "optB88-vdW": 0.84, "RPBE": 0.96, "range": "0.23 eV, 27% of their mean size (0.13 eV without RPBE)"}, "top_above_the_free_molecule_eV": {"rev-vdW-DF2": -0.63, "r²SCAN+rVV10": -0.66, "optB88-vdW": -0.45, "RPBE": 0.97, "range": "1.63 eV, 241% of their mean size (0.21 eV without RPBE)", "signs": "differ, but only by RPBE's"}, "reaction_energy_eV": {"rev-vdW-DF2": 0.34, "r²SCAN+rVV10": 0.49, "optB88-vdW": 0.38, "RPBE": 0.59, "range": "0.25 eV, 56% of their mean size (0.15 eV without RPBE)", "signs": "agree"}, "rates": {"about": "By transition-state theory, at kT/h over the highest in free energy of the top and the two sides, with no tunnelling, diffusion or count of equivalent paths. Where two fragments meet, a constant is per site, and is to be multiplied by both coverages. The adsorbate's atoms vibrate harmonically on a rigid slab, with imaginary modes and those under 50 cm⁻¹ raised to that, which understates the entropy of what is loosely bound.", "°C": [200, 300, 400], "forward": {"rev-vdW-DF2_zero_point_change_to_the_top_eV": -0.15, "rev-vdW-DF2_prefactor_over_the_top_at_300_°C_per_s": "6.8e+12", "log10_rate_constant_per_s": {"rev-vdW-DF2": [6.6, 7.8, 8.6], "r²SCAN+rVV10": [5.2, 6.6, 7.6], "optB88-vdW": [5.5, 6.8, 7.8], "RPBE": [4.2, 5.8, 6.9], "range": [2.4, 2.0, 1.7], "range_without_RPBE": [1.4, 1.2, 1.0]}}, "backward": {"rev-vdW-DF2_zero_point_change_to_the_top_eV": 0.03, "rev-vdW-DF2_prefactor_over_the_top_at_300_°C_per_s": "3.7e+12", "log10_rate_constant_per_s": {"rev-vdW-DF2": [8.1, 8.8, 9.4], "r²SCAN+rVV10": [8.3, 9.0, 9.5], "optB88-vdW": [7.4, 8.3, 8.9], "RPBE": [8.3, 9.1, 9.6], "range": [0.9, 0.8, 0.7], "range_without_RPBE": [0.9, 0.7, 0.6]}}, "from_the_gas": {"about": "Of an ideal gas that is trapped at every collision, and then either leaves or takes this step, on 15 sites a nm².", "collisions_per_site_and_s_at_10_Pa": [8900.0, 8100.0, 7500.0], "log10_chance_per_collision": {"rev-vdW-DF2": [0.0, 0.0, -0.1], "r²SCAN+rVV10": [0.0, 0.0, -0.1], "optB88-vdW": [-0.1, -0.4, -0.9], "RPBE": [-14.2, -12.6, -11.4], "range": [14.2, 12.6, 11.3], "range_without_RPBE": [0.1, 0.4, 0.8]}}}, "in_rev-vdW-DF2": {"apart": {"cyclo[CH2CH2CH2CH2CHCH]*": "C to 1 Mo and 1 Si (×2); H to 1 Mo (×2)", "cyclo[CH2CH2CH2CHCHCH]*": "C to 1 Mo and 1 Si (×2); C to 1 Mo; H to 1 Mo", "H*": "H to 1 Mo"}, "along_the_path": {"before": {"eV_against_the_top_on_the_structures_mesh": -0.7, "parting_C14–H16_Å": 1.14, "bonded": "C to 1 Si; C to 1 Mo and 1 Si; H to 1 Mo (×2)"}, "top": {"eV_against_the_top_on_the_structures_mesh": 0.0, "parting_C14–H16_Å": 1.7, "bonded": "C to 1 Mo and 1 Si (×2); H to 1 Mo (×2); C to 1 Mo"}, "after": {"eV_against_the_top_on_the_structures_mesh": -0.09, "parting_C14–H16_Å": 2.15, "bonded": "C to 1 Mo and 1 Si (×2); H to 1 Mo; C to 1 Mo; H to 1 Mo and 1 Si"}}, "at_the_top": {"bonds_to_the_slab_Å": {"C1–Si(s)": [2.24], "C1–Mo(s)": [2.4], "C3–Si(s)": [1.96], "C3–Mo(s)": [2.66], "H4–Mo(s)": [2.06], "C14–Mo(s)": [2.33], "H16–Mo(s)": [1.76]}, "own_bonds_Å": {"C1–C3": 1.52, "C3–H4": 1.16, "C3–C5": 1.53, "C5–C8": 1.53, "C8–C11": 1.53, "C1–C14": 1.47, "C11–C14": 1.53}, "bader_charge_e": -1.2, "bader_charges_e": {"C1": -0.37, "C3": -0.59, "C5": 0.05, "C8": 0.04, "C11": 0.05, "C14": -0.13}, "work_function_eV": {"clean": 4.45, "with_it": 3.86}, "d_band_centre_of_the_bonded_atoms_when_clean_eV": -0.11, "largest_move_of_a_slab_atom_Å": 0.21, "wavenumbers_cm-1": "754i 71 100 158 200 276 303 337 423 456 493 543 569 644 769 834 851 866 909 929 998 1021 1040 1058 1098 1131 1157 1191 1228 1248 1276 1301 1324 1344 1353 1418 1422 1431 1774 2293 2805 2880 2891 2902 2941 2946 2963 3000", "structure_Å": "C1 0.00 0.00 1.76; H2 0.96 -0.46 2.09; C3 -1.22 -0.90 1.75; H4 -0.85 -2.00 1.80; C5 -2.13 -0.75 2.98; H6 -3.05 -1.34 2.84; H7 -1.61 -1.17 3.87; C8 -2.48 0.72 3.22; H9 -3.14 1.07 2.41; H10 -3.07 0.82 4.15; C11 -1.24 1.61 3.33; H12 -0.78 1.44 4.32; H13 -1.54 2.68 3.32; C14 -0.13 1.36 2.31; H15 0.83 1.75 2.67; H16 -0.42 2.72 1.35; Si(s) 0.82 -0.84 -0.14; Mo(s) -0.13 1.62 0.00; Si(s) -2.01 -0.36 0.04; Mo(s) -1.02 -2.82 -0.08"}}, "notes": ["No barrier was sought between the gas and its adsorbed state."], "run_times": ["a search for a fragment's poses with the learned potential PET-MAD (100 atoms): 560 s on 16 vCPUs (AMD EPYC).", "a search for a step's saddles with the learned potential PET-MAD (100 atoms): 1,902 s on 16 vCPUs (Intel Xeon).", "rev-vdW-DF2 search for a saddle and its ends in our DFT code, with the learned potential PET-MAD choosing the steps (100 atoms): 620 s on 16 vCPUs (Intel Xeon).", "rev-vdW-DF2 relaxation of a slab in our DFT code (84 atoms): 23 s on 16 vCPUs (AMD EPYC).", "rev-vdW-DF2 single point on a slab in our DFT code, with a search for lower electronic states, 3 runs (84 to 100 atoms): 23 to 313 s each on 16 vCPUs (AMD EPYC).", "r²SCAN+rVV10 single point on a slab in our DFT code, with a search for lower electronic states, 2 runs (84 to 100 atoms): 89 to 359 s each on 16 vCPUs (AMD EPYC, Intel Xeon).", "optB88-vdW single point on a slab in our DFT code, with a search for lower electronic states, 2 runs (84 to 100 atoms): 34 to 88 s each on 16 vCPUs (AMD EPYC, Intel Xeon).", "RPBE single point on a slab in our DFT code, with a search for lower electronic states, 2 runs (84 to 100 atoms): 37 to 51 s each on 16 vCPUs (AMD EPYC).", "searches for saddles and their ends with a learned potential, and not DFT (100 atoms): 23 s on one shared H100.", "rev-vdW-DF2 force constants of an adsorbate by finite differences in our DFT code, 3 runs (100 atoms): 353 to 816 s each on 16 vCPUs (AMD EPYC, Intel Xeon)."]}